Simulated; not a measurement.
{"formula": "Tm3Os", "space_group": "Pnma", "property": "surface energy and work function", "of": {"face": "(0 1 0)", "termination": "Tm, with TmOs at 1.66 Å beneath it as cut"}, "method": {"name": "r²SCAN on a slab", "program": "our DFT code", "known_error": "In our r²SCAN tests, work functions were 0.2 eV too low on average and up to 0.7 (37 faces of 16 crystals), and five elements' mean surface energies within 21% of measurement; compounds' are untested."}, "notes": ["The surface stress is rough: in our test on one face of a metal, it went from 0.8 to 1.9 N/m with the mesh and the thickness.", "The cut breaks 31.0 Tm–Tm (3.42 to 3.47 Å) and 8.9 Tm–Os (3.07 Å) bonds per nm², for the two new faces together.", "The slab is bare and stoichiometric. A learned potential (PET-OMat) chose its cut and starting positions, from which r²SCAN relaxed it. A reconstruction may have been missed, and no other thickness was tried.", "The values leave out spin–orbit coupling.", "The remaining notes are on the crystal's structure and ground state.", "Tm is calculated as trivalent, with its 4f electrons held in the core, so their moment and levels are left out. Its PAW file is pslibrary's, regenerated with an added f projector that was set by agreement with VASP.", "The ground state's values with spin–orbit coupling are our DFT code's without it, plus the changes that VASP finds in r²SCAN, since our DFT code can't add it with our PAW files that hold 4f electrons in the core."], "structure": {"cell": {"a": 7.285, "b": 8.846, "c": 6.202}, "sites": [["Tm", "4c", 0.0406, 0.25, 0.1265], ["Tm", "8d", 0.1739, 0.0626, 0.6679], ["Os", "4c", 0.3831, 0.25, 0.9642]], "relaxed_in": "r²SCAN", "starting_structure": "a calculated one from the Materials Project", "slab": {"atoms": 32, "thickness_A": 17.7, "surface_cell": {"a": 6.2, "b": 7.28, "gamma": 90.0}}}, "values": {"surface_energy_J_per_m2": 1.14, "work_function_eV": 2.73, "tensile_surface_stress_averaged_over_directions_N_per_m": 1.5, "outer_atoms_move_out_from_slab_middle_A": {"Tm": -0.08}}, "ground_state": {"method": "r²SCAN", "program": "our DFT code", "energy_above_hull_meV_per_atom": 0, "magnetic_order_without_4f_moments": "none"}, "run_times": {"this_property": ["The learned potential PET-OMat, first guess at the structure, which DFT may not use (16 atoms): 8 s on 4 vCPUs (Intel Xeon).", "The learned potential PET-OMat, screening and relaxations of candidate slabs, 3 runs (at most 112 atoms): from 45 s (1 face) to 5.0 min (14 faces) on 16 vCPUs, summing to 7.1 min.", "Our DFT code, r²SCAN relaxation in a fixed cell, 4 runs (cell with vacuum): from 41 s (32 atoms, 30 k-points, 5 steps) to 4.2 min (64 atoms, 16 k-points, 8 steps) on 16 vCPUs, summing to 7.3 min.", "Our DFT code, r²SCAN single point, 7 runs: from 29 s (16 atoms, 616 k-points) to 5.2 min (64 atoms, 25 k-points, cell with vacuum) on 16 vCPUs, summing to 10 min.", "Together these used 6.6 vCPU-hours.", "These runs were for 4 cuts of its faces together."]}}